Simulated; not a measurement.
{"formula": "In2AlN3", "space_group": "Cmc2_1", "property": "point defect", "of": {"defect": "Sn on In's site"}, "method": {"name": "r²SCAN supercell at one k-point, searched from several starting structures in PBEsol, corrected for its size, and set against HSE06's band edges", "program": "VASP 6.6.1, with our DFT code for the band edges and the permittivity, and pydefect 0.10.1 for the correction", "known_error": "Twenty donors' levels were 0.15 eV from measured ones on average, but the seven deeper than 0.1 eV were 0.4 off and the worst 1.4; formation energies were 0.5 eV off for Schottky and Frenkel pairs, nearly all in halides, and a like calculation of neutral oxygen vacancies was 0.8 eV off."}, "notes": ["Charges from +1 to −1 were calculated, in a supercell of 72 atoms whose images lie 10.2 Å apart. There, at one mean-value k-point, away from Γ, VASP relaxed ten defect structures with PBEsol, and then, with r²SCAN, the best at each charge that the defect held. A relaxation stops, often at its first step in the second functional, once it is predicted to gain under 4 meV more in the first or 8 meV in the second, and that gain is counted. One that runs out of steps may have up to 50 meV left. The size correction (after Kumagai and Oba) uses a static permittivity of 10.5 to 12.1 by axis.", "Only the nearest neighbours are listed, so longer bonds may be left out.", "The remaining notes are on the crystal's structure and ground state.", "The gap in r²SCAN is typically 20 to 30% too narrow, by our tests."], "caution": "Some of these results are doubtful; see the notes after them.", "values": {"host_band_gap_eV": 2.06, "stable_charges": [1, 0], "transition_levels": [{"charges": "+1/0", "above_valence_band_eV": 2.04, "below_conduction_band_eV": 0.02, "kind": "shallow donor"}], "formation_energy_with_fermi_level_at_valence_band_top_eV": {"+1": -1.68, "0": 0.36}, "formation_energy_with_fermi_level_in_mid_gap_eV": -0.65, "growth_for_these_energies": {"chemical_potentials_from_elements_at_0_K_eV": {"Sn": 0.0, "In": 0.0}, "in_equilibrium_with": ["the phases into which the crystal would decompose, in its place", "elemental In", "elemental Sn", "solid InN from the Materials Project"]}}, "structure": {"cell": {"a": 10.206, "b": 5.874, "c": 5.442}, "sites": [["In", "8b", 0.1619, 0.1736, 0], ["Al", "4a", 0, 0.341, 0.4976], ["N", "4a", 0, 0.3681, 0.1487], ["N", "8b", 0.1512, 0.1817, 0.601]], "relaxed_in": "r²SCAN", "starting_structure": "a calculated one from the Alexandria database"}, "ground_state": {"method": "r²SCAN", "program": "our DFT code", "energy_above_hull_meV_per_atom": 12, "magnetic_order": "none"}, "notes_on_the_results": {"notes": ["Aligned by the mean electrostatic potential, HSE06's valence-band top lies 0.55 eV below r²SCAN's, and its conduction-band bottom 0.13 eV above r²SCAN's, whose gap is 1.38 eV with the supercell's settings. Unless it is said below, a deep level stays put while those edges move, so its depth changes by that edge's shift.", "The level (+1/0) is shallow: no deeper state of its electron was found by a search that began in PBEsol, and a hydrogen-like model with a calculated band mass of 0.17 free-electron masses binds it by roughly 0.019 eV.", "At a charge of +1, it has 4 N at 2.09 Å, where In had 4 N at 2.17 Å.", "By these energies the crystal can't form from N₂ at 1000 K and 1 bar (−1.03 eV for N), so, of the growths that its competing phases allow, the one that needs the least of that gas is taken, whether or not it is the best. These energies put the crystal 12 meV per atom above its competing phases of other formulas, which is within the functional's error, so it is taken as level with them, which narrows the chemical potentials' range or fixes them.", "At a charge of −1 the extra electrons spread widely from each of the search's usual starting structures that settled in PBEsol, whose conduction band lies too low. So four distorted starting structures were relaxed again at a k-point where that band lies 0.84 eV higher. None gave a settled structure with those electrons localised in the gap. A DX centre isn't ruled out.", "With the Fermi level less than 1.68 eV above the valence-band top its energy is below zero, so it would form until it had pushed the Fermi level back."]}, "run_times": {"this_property": ["Our DFT code, r²SCAN single point (12 atoms, 72 k-points): 8 s on 4 vCPUs (Intel Xeon Platinum 8259CL).", "Our DFT code, HSE06 single point with band energies (12 atoms, 90 k-points, bands at 1 k-point): 50 s on 16 vCPUs (AMD EPYC).", "Our DFT code, r²SCAN single point with band energies (12 atoms, 150 k-points, bands at 4 k-points): 12 s on 4 vCPUs (AMD EPYC).", "Our DFT code, r²SCAN DFPT Γ-point phonons, permittivity and Born charges with their ground state (12 atoms, 144 k-points, 576-point k-mesh for the density and further k-points of its own for the field's response): 8.1 min on 4 vCPUs (Intel Xeon 6975P-C).", "pydefect, finite-size charge corrections, 9 runs: 2 to 3 s each on 4 vCPUs (Intel Xeon), summing to 19 s.", "Its runs, timed or not, include those on the perfect crystal, and any on an element, but not those behind its hull of competing phases."]}}